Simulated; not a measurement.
{"material": "amorphous Y₀.₇La₀.₃O₁.₀₉N₀.₂₇ on Si", "family": "amorphous insulators on silicon, germanium and other cubic channels", "design": {"channel": "Si", "host": "Y", "guest": "La", "share": 0.3, "nitrogen": 0.2}, "what": "one cell of amorphous Y₀.₇La₀.₃O₁.₀₉N₀.₂₇", "formula": "La12Y29N11O45", "method": "Quenched from the melt with the learned potential PET-MAD, which also gave the vibrations, and relaxed with its cell in r²SCAN (our DFT code). The gap with vibrations is from one snapshot, so its difference from the gap at rest is noisy. A gap is at Γ. It passes over one filled level for every 20 anions, and up to as many empty ones that are spread over fewer than ten atoms. The optical permittivity is from r²SCAN in VASP.", "check_against_measurements": {"summary": "This method failed its check, against internal photoemission from one group on 12 channels and photoemission from seven groups on silicon. Between channels, a change in the insulator's conduction edge over the channel's valence edge was 0.68 eV off (root mean square), where 0.5 was allowed and predicting no change gives 0.70. A change of insulator was 0.69 eV off for electrons, against 0.64, and 0.87 for holes, against 0.92. Without silica, both were about twice as far off as predicting no change. Against internal photoemission, the conduction edges of insulators other than silica lay 0.5 eV too low on silicon, on average, and 0.5 eV too high on germanium. Barriers for holes were 0.7 eV too high on average, and Al₂O₃'s and HfO₂'s on silicon 0.9 to 2.3 eV too high. Nine of the alloy channels weren't compared, SiGe among them. The channel's gap, which the barrier for electrons subtracts, is unchecked, as are the density, the permittivity and the bonds.", "properties": {}}, "caveats": ["By our own rule, a cell is partly crystallised if its cations' strongest Bragg peak is over half a perfect crystal's. Glassy ones have 0.15 to 0.4 of it, and some lie between.", "The hybrid's gaps of these glasses can miss those of real films by about 2 eV either way. Silica's is 9.9 eV against a measured 8.9 (Afanas'ev and Stesmans, 2000)."], "quench_ps": 14.1, "partly_crystallised": false, "density_g_cm3": 5.228, "optical_permittivity_zz": 4.418, "gap_ev": {"r2scan": 2.817, "hse06": 3.551, "dielectric_dependent_pbe0": 4.094, "dielectric_dependent_pbe0_with_vibrations": 3.969}, "cations": {"La": {"anions_around": 5.667, "median_bond_angstrom": 2.448}, "Y": {"anions_around": 5.448, "median_bond_angstrom": 2.285}}, "largest_force_left_ev_angstrom": 0.038, "structure_from_learned_potential": {"lattice_angstrom": [[11.75, 0.0, 0.0], [0.0, 11.75, 0.0], [0.0, 0.0, 11.75]], "sites_fractional": [["O", 0.7364, 0.4208, 0.8452], ["Y", 0.1403, 0.8916, 0.8711], ["N", 0.7258, 0.1661, 0.8514], ["O", 0.8782, 0.318, 0.2224], ["Y", 0.7379, 0.4227, 0.2826], ["Y", 0.2193, 0.615, 0.6676], ["N", 0.3031, 0.7734, 0.0294], ["Y", 0.4604, 0.4534, 0.3399], ["O", 0.0229, 0.9393, 0.7335], ["O", 0.0931, 0.9768, 0.5077], ["La", 0.2944, 0.3325, 0.6058], ["O", 0.1884, 0.7186, 0.8202], ["Y", 0.0872, 0.3399, 0.8358], ["O", 0.7547, 0.6316, 0.6843], ["N", 0.4675, 0.1506, 0.6772], ["La", 0.4149, 0.4875, 0.8587], ["La", 0.3243, 0.1314, 0.8522], ["Y", 0.9869, 0.4615, 0.1627], ["N", 0.5364, 0.6329, 0.9552], ["Y", 0.3832, 0.7792, 0.8498], ["O", 0.4719, 0.272, 0.9322], ["O", 0.383, 0.3041, 0.4321], ["Y", 0.8255, 0.2657, 0.6966], ["La", 0.8058, 0.6949, 0.3445], ["N", 0.6765, 0.3291, 0.5976], ["O", 0.1272, 0.5809, 0.1887], ["O", 0.4664, 0.848, 0.5369], ["O", 0.2945, 0.9362, 0.7603], ["O", 0.3977, 0.6408, 0.7283], ["Y", 0.0159, 0.4583, 0.5231], ["Y", 0.0268, 0.9234, 0.3329], ["O", 0.8102, 0.6554, 0.9161], ["La", 0.5425, 0.9934, 0.3015], ["N", 0.921, 0.1205, 0.0417], ["N", 0.3524, 0.1992, 0.1673], ["N", 0.9721, 0.4317, 0.9691], ["O", 0.2948, 0.5267, 0.0065], ["O", 0.3509, 0.023, 0.3713], ["O", 0.1934, 0.5103, 0.4993], ["Y", 0.1039, 0.1499, 0.0773], ["Y", 0.6956, 0.533, 0.0004], ["La", 0.605, 0.0322, 0.9585], ["La", 0.8752, 0.0257, 0.8553], ["O", 0.9185, 0.815, 0.4591], ["O", 0.9788, 0.191, 0.7954], ["N", 0.6291, 0.0875, 0.1472], ["Y", 0.5461, 0.9781, 0.6536], ["O", 0.1924, 0.7533, 0.5336], ["Y", 0.8266, 0.2856, 0.9928], ["Y", 0.2716, 0.3663, 0.1053], ["O", 0.689, 0.3744, 0.0975], ["O", 0.7264, 0.9248, 0.6872], ["O", 0.6693, 0.8399, 0.3689], ["O", 0.4657, 0.4083, 0.6815], ["O", 0.1745, 0.821, 0.2895], ["O", 0.6126, 0.0567, 0.4818], ["O", 0.119, 0.3118, 0.2087], ["Y", 0.8124, 0.02, 0.158], ["La", 0.6239, 0.5162, 0.6017], ["O", 0.017, 0.6189, 0.6512], ["O", 0.0835, 0.2661, 0.4845], ["O", 0.0343, 0.7949, 0.9913], ["La", 0.6841, 0.7688, 0.8145], ["O", 0.2245, 0.4489, 0.7558], ["O", 0.9056, 0.5027, 0.3797], ["Y", 0.5782, 0.2737, 0.7766], ["O", 0.5924, 0.3119, 0.3197], ["La", 0.2877, 0.928, 0.5415], ["Y", 0.5331, 0.2628, 0.1327], ["O", 0.115, 0.0785, 0.256], ["Y", 0.0239, 0.8005, 0.6046], ["O", 0.5266, 0.897, 0.8281], ["O", 0.8107, 0.5892, 0.1613], ["O", 0.2017, 0.2001, 0.7168], ["Y", 0.0559, 0.1189, 0.6274], ["N", 0.7609, 0.9058, 0.9831], ["Y", 0.1975, 0.6475, 0.3539], ["O", 0.4428, 0.444, 0.1609], ["Y", 0.1588, 0.6527, 0.0059], ["O", 0.2053, 0.0201, 0.9905], ["O", 0.8839, 0.0597, 0.3333], ["O", 0.2033, 0.2663, 0.9614], ["O", 0.3728, 0.6211, 0.3208], ["Y", 0.27, 0.1825, 0.3263], ["Y", 0.9871, 0.2146, 0.3279], ["Y", 0.8706, 0.7624, 0.0561], ["La", 0.2866, 0.9186, 0.1638], ["O", 0.8796, 0.133, 0.5818], ["La", 0.792, 0.9787, 0.5018], ["Y", 0.4234, 0.6495, 0.1113], ["O", 0.8882, 0.8462, 0.2205], ["O", 0.4609, 0.8223, 0.2273], ["Y", 0.5129, 0.7356, 0.3923], ["Y", 0.5552, 0.2295, 0.4988], ["O", 0.9567, 0.3972, 0.6878], ["Y", 0.8862, 0.5429, 0.7875], ["N", 0.6166, 0.5674, 0.3911]]}, "structure_after_r2scan": {"lattice_angstrom": [[12.203, -0.349, -0.002], [-0.349, 11.898, 0.003], [-0.002, 0.003, 11.209]], "sites_fractional": [["O", 0.7196, 0.4393, 0.8215], ["Y", 0.1386, 0.8743, 0.8705], ["N", 0.7418, 0.1877, 0.8691], ["O", 0.8928, 0.3364, 0.2486], ["Y", 0.7409, 0.3973, 0.3442], ["Y", 0.1999, 0.6107, 0.6617], ["N", 0.3052, 0.765, 0.0288], ["Y", 0.4655, 0.4602, 0.3466], ["O", 0.0073, 0.9147, 0.7488], ["O", 0.0818, 0.9634, 0.5134], ["La", 0.2412, 0.3368, 0.5616], ["O", 0.185, 0.7054, 0.822], ["Y", 0.0798, 0.3484, 0.8475], ["O", 0.7769, 0.6515, 0.6748], ["N", 0.4971, 0.141, 0.7261], ["La", 0.4039, 0.489, 0.8347], ["La", 0.3188, 0.1209, 0.8167], ["Y", 0.9456, 0.5025, 0.1717], ["N", 0.5309, 0.6287, 0.941], ["Y", 0.3779, 0.7744, 0.8386], ["O", 0.4764, 0.3195, 0.9533], ["O", 0.3771, 0.3054, 0.4325], ["Y", 0.8129, 0.27, 0.6898], ["La", 0.7843, 0.7028, 0.3474], ["N", 0.7146, 0.3467, 0.5446], ["O", 0.1015, 0.59, 0.1973], ["O", 0.4501, 0.8535, 0.5347], ["O", 0.2932, 0.9253, 0.7534], ["O", 0.3778, 0.6358, 0.7064], ["Y", 0.988, 0.4633, 0.5231], ["Y", 0.0265, 0.9221, 0.3288], ["O", 0.7964, 0.6538, 0.9197], ["La", 0.5376, 0.0033, 0.3026], ["N", 0.9365, 0.1369, 0.0722], ["N", 0.3856, 0.175, 0.1571], ["N", 0.9605, 0.4392, 0.9729], ["O", 0.2949, 0.5192, 0.0088], ["O", 0.3528, 0.0169, 0.3675], ["O", 0.1607, 0.5072, 0.4862], ["Y", 0.1194, 0.1423, 0.057], ["Y", 0.679, 0.5332, 0.0074], ["La", 0.616, 0.0329, 0.9527], ["La", 0.88, 0.0387, 0.8424], ["O", 0.8993, 0.8247, 0.4623], ["O", 0.0358, 0.1729, 0.8059], ["N", 0.6498, 0.0981, 0.1484], ["Y", 0.5419, 0.9754, 0.6535], ["O", 0.1692, 0.7457, 0.5328], ["Y", 0.8346, 0.2844, 0.0272], ["Y", 0.3132, 0.3454, 0.0829], ["O", 0.7061, 0.3816, 0.1168], ["O", 0.7134, 0.9318, 0.6888], ["O", 0.6595, 0.8547, 0.3768], ["O", 0.4978, 0.3883, 0.6703], ["O", 0.1763, 0.8255, 0.2991], ["O", 0.6053, 0.0763, 0.4895], ["O", 0.1692, 0.2832, 0.2002], ["Y", 0.8166, 0.0196, 0.1635], ["La", 0.6454, 0.5214, 0.6136], ["O", 0.0078, 0.6063, 0.6543], ["O", 0.0622, 0.2672, 0.4845], ["O", 0.0415, 0.775, 0.9997], ["La", 0.6832, 0.7719, 0.8153], ["O", 0.2137, 0.4365, 0.7385], ["O", 0.8846, 0.5308, 0.3849], ["Y", 0.5864, 0.2887, 0.8147], ["O", 0.5784, 0.3104, 0.3352], ["La", 0.271, 0.9234, 0.5313], ["Y", 0.5539, 0.2653, 0.1441], ["O", 0.1303, 0.0627, 0.2429], ["Y", 0.003, 0.7894, 0.6053], ["O", 0.5255, 0.8856, 0.8314], ["O", 0.806, 0.6156, 0.1555], ["O", 0.2332, 0.1507, 0.6325], ["Y", 0.0531, 0.114, 0.615], ["N", 0.7692, 0.9137, 0.9755], ["Y", 0.1949, 0.6498, 0.3519], ["O", 0.4624, 0.4515, 0.1615], ["Y", 0.1623, 0.64, 0.0128], ["O", 0.2091, 0.0097, 0.9802], ["O", 0.9027, 0.0648, 0.3422], ["O", 0.2184, 0.2649, 0.9383], ["O", 0.3681, 0.6161, 0.3274], ["Y", 0.2853, 0.1722, 0.3089], ["Y", 0.0079, 0.2141, 0.2959], ["Y", 0.8741, 0.7702, 0.0488], ["La", 0.2885, 0.9161, 0.162], ["O", 0.8735, 0.1148, 0.6288], ["La", 0.7821, 0.9851, 0.4984], ["Y", 0.4243, 0.6476, 0.1082], ["O", 0.8852, 0.8542, 0.2184], ["O", 0.4621, 0.8224, 0.2273], ["Y", 0.5052, 0.7412, 0.3982], ["Y", 0.544, 0.2458, 0.5258], ["O", 0.951, 0.3882, 0.7009], ["Y", 0.8826, 0.5438, 0.8], ["N", 0.6122, 0.5764, 0.4044]]}, "run_times": ["r²SCAN and HSE06 on the channel's crystal in our DFT code (8 atoms): 26 s on 16 vCPUs (Intel Xeon).", "melt, quench and vibrations of the glass with PET-MAD, 6 runs (97 atoms): 1,737 to 1,925 s each on 4 vCPUs (AMD EPYC).", "r²SCAN relaxation of the glass in our DFT code, 6 runs (97 atoms): 160 to 676 s each on 16 vCPUs (AMD EPYC, Intel Xeon).", "levels of the glass in our DFT code, once with HSE06 and twice with dielectric-dependent PBE0, 6 runs (97 atoms): 251 to 641 s each on 16 vCPUs (AMD EPYC, Intel Xeon).", "melt and quench of the insulator on the channel with PET-MAD, 10 runs (211 atoms): 468 to 2,856 s each on 16 vCPUs (AMD EPYC, Intel Xeon).", "r²SCAN relaxation of the stack in our DFT code, 10 runs (211 atoms): 147 to 330 s each on 16 vCPUs (AMD EPYC, Intel Xeon)."]}